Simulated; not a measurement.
{"formula": "Ba2Ag2In", "space_group": "C2/m", "property": "electric field gradients and quadrupole couplings", "method": {"name": "r²SCAN", "program": "dft", "known_error": "In our tests on 74 crystals, 83 quadrupole couplings of various elements lay typically 10% from the measured ones, and within 25% four times in five, though small ones can be far off."}, "notes": ["The gradients are for atoms at rest. Vzz is the tensor's principal value of largest size. A coupling is the size of eQVzz/h, for the isotope's tabulated quadrupole moment Q (Stone, IAEA, INDC(NDS)-0833, 2021). A site's number counts its element's sites in the structure's order.", "Spin–orbit coupling is left out, which can move the gradients at and beside In. In our tests it moved some heavy elements' by next to nothing, and Bi's in Bi₂Se₃ by over half."], "caution": "Some of these results are doubtful; see the notes after them.", "structure": {"cell": {"a": 13.107, "b": 4.824, "c": 11.887, "beta": 118.43}, "sites": [["Ba", "4i", -0.0022, 0, 0.3269], ["Ba", "4i", 0.1893, 0, 0.1269], ["Ag", "4i", 0.3717, 0, 0.4493], ["Ag", "4i", 0.49, 0, 0.1134], ["In", "4i", 0.2681, 0, 0.6167]], "relaxed_in": "r²SCAN", "starting_structure": "a calculated one from the Alexandria database"}, "values": {"sites": {"Ba1": {"Vzz_1e21_V_per_m2": -5.55, "asymmetry": 0.99, "isotope": "137Ba", "quadrupole_coupling_size_MHz": 31.7, "highest_NQR_line_MHz": 18.2}, "Ba2": {"Vzz_1e21_V_per_m2": 5.77, "asymmetry": 0.28, "isotope": "137Ba", "quadrupole_coupling_size_MHz": 32.9, "highest_NQR_line_MHz": 16.7}, "Ag1": {"Vzz_1e21_V_per_m2": 10.3, "asymmetry": 0.17}, "Ag2": {"Vzz_1e21_V_per_m2": 8.67, "asymmetry": 0.88}, "In": {"Vzz_1e21_V_per_m2": -6.92, "asymmetry": 0.65, "Vzz_axis": "at 51° to its shortest bond (to Ag)", "isotope": "115In", "quadrupole_coupling_size_MHz": 129, "highest_NQR_line_MHz": 20.8}}}, "ground_state": {"method": "r²SCAN", "program": "dft", "energy_above_hull_meV_per_atom": 64, "magnetic_order": "none"}, "notes_on_the_results": {"notes": ["By Löwdin's projections, In's p orbital along the axis of Vzz holds 0.87 electrons, and the two across it 0.74 each on average. These counts move charge from anions to cations, so they compare only between sites with like neighbours, and to about 0.03 electron. In our tests an imbalance of under 0.2 electron followed the gradient poorly.", "At Ba1, Ba2, Ag1 and Ag2, a coarser mesh of k-points may change the gradient by up to a quarter, or by 0.04 × 10²¹ V/m² where it is small.", "Where the asymmetry is near 1, Vzz's sign and axis say little.", "The remaining notes are on the crystal's structure and ground state.", "Another structure of this formula, one from Alexandria in space group Immm, lies 35 meV per atom below the crystal."]}, "run_times": {"this_property": ["r²SCAN single point with electric field gradients, 2 runs (10 atoms): 32 s (675 k-points) and 63 s (1,280 k-points) on 16 vCPUs (Intel Xeon).", "r²SCAN single point (10 atoms, 288 k-points): 28 s on 16 vCPUs (Intel Xeon).", "Together these used 33 vCPU-minutes."]}}